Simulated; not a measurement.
{"property": "core-level binding energies and their shifts (XPS)", "surface": "bare monoclinic ZrO₂(-111)", "species": "BuSH (butanethiol), after a reaction on the surface. It is split into C4H9S (bonded to the surface's Zr) and H (bonded to the surface's O). Within the adsorbate 1 S–H bond opened.", "structure_from": "r²SCAN+rVV10 in our DFT code relaxed it, after a search with a learned potential. That search was for the whole adsorbate and met this product on the way, so other products may lie lower, and the barrier to it wasn't calculated. In that functional it lies at -1.76 eV from the clean slab and the free adsorbate.", "series": ["Core levels of the products of the adsorption of H2S and the thiols, RSH, on bare monoclinic ZrO₂(-111), changing the group R", "Core levels of the products of the adsorption of BuSH on bare oxides, changing the oxide"], "slab": "The slab was cut from the bulk crystal, with 3 trilayers, of which the lowest is held. Its back is bare and relaxed. Here its cell has 72 O, 36 Zr, 4 C, S and 10 H in all, on 1.33 nm², which makes 0.75 of the added species per nm².", "definition": "A binding energy is the energy that takes one electron out of that atom's core shell, with the other electrons relaxed and the nuclei held, as in the main line of an X-ray photoelectron spectrum (XPS). It counts from the clean face's vacuum level, with the substrate's own lines held where they are on the clean face, as spectra are aligned in practice. A measured spectrum counts from the sample's Fermi level, and so lies several eV lower, so it's the distances between the lines here, the substrate's included, that compare with one. A shift is this line less the other, so that a positive one is a higher binding energy. Its initial-state part is the change in the depth of the shell's Kohn–Sham level without a hole, and its final-state part is the rest, which is negative where the hole is better screened. Satellites, multiplets and vibrations are left out.", "method": "Plane-wave PAW DFT in VASP 6.6.1, in r²SCAN, HSE06 and PBEsol, all on that one structure, with a cutoff of 450 eV, real-space projectors, Gaussian smearing of 0.05 eV, the Γ point, and the Coulomb kernel cut off across the vacuum. The PAW files are O, Zr_sv, C, S_GW and H. Each energy is the difference of two self-consistent total energies, with and without the hole (ΔSCF). The hole is spherical and has no spin, and the rest of the core is frozen. The runs have no spin. The electron leaves the slab. Our own classical correction turns the thin slab, with a hole in every cell, into a thick solid with one hole. It treats the hole as a charge in a layered dielectric (after Komsa and Pasquarello, Phys. Rev. Lett. 110, 095505, 2013), whose permittivity is the slab's own answer to a field in r²SCAN. With a hole the bands' fillings are held, with few or no empty bands, so VASP's warnings of too few bands and of their order are expected. The energy is minimised until a step gains under 3 meV, or for at most 16 steps (twice, if those still gain over 30), in PBEsol from the ground state's orbitals, and then in each other functional from the last one's. That aims at the state which grows out of the ground state, though where the hole pulls an empty level down, electrons can drift into it. Charges are Bader's, from critic2, and count the hole's own. They're only a rough guide to a shift, since a hole makes its atom's basin swell, and the border between two atoms of one element moves easily. So a species' gain of Bader electrons overstates what the hole draws from the slab, most of all where its atom is bonded to the surface. A bond here is a distance within about 0.4 Å of the sum of two covalent radii.", "scale": "The calculation gives only differences, so each functional is made to match one measured line of each element, which no shift depends on: S 2p3/2 at 170.2 eV in H2S gas (as given by Jolly, 1980); C 1s at 290.84 eV in CH4 gas (as given by Wang and Chong, 2025); Zr 3d5/2 at 178.8 eV from the Fermi level in zirconium (as given by the X-Ray Data Booklet), with HSE06 made to match r²SCAN on ZrCl4 gas instead; O 1s at 539.9 eV in H2O gas (as given by Ozaki et al., 2016). ", "known_errors": "Our lab check was on OH, water and small molecules on oxides, half of them on TiO₂. r²SCAN missed 14 measured shifts between two lines of one element in one sample by 0.30 eV on average, or 11% of their mean size (HSE06 by 0.31 eV and PBEsol by 0.29 eV), and by 1.1 at most, and had the right sign in 14 of the 14 of 0.2 eV or more. It missed 4 distances between lines of unlike elements by 0.34 eV on average, or 0.16% (HSE06 by 0.26 eV and PBEsol by 0.53 eV), and by 0.5 at most. That met our own marks. It had no case like this one, with such a species on this sort of substrate, so these values' errors may be larger. A transition metal's own line in a compound is less sure: r²SCAN missed 6 measured shifts of Ti, Cr, Fe and Co between gases by 0.45 eV on average, or 18% (HSE06 by 0.30 eV). The scale of Zr is set in a metallic crystal, and carries over to other materials less well. On such scales r²SCAN's binding energies of gases were off from measurements by -0.1 to +0.1 eV for Sn, -1.2 to -0.3 eV for Ti, -1.1 to -0.3 eV for Cr, +0.3 to +0.4 eV for Fe and +0.2 to +0.9 eV for Co (at most 0.3%), and no other element was tested. A distance between such a line and another element's has that error too, and shifts between like compounds should be surer. On the molecules by which we chose the PAW files, r²SCAN's shifts differed on average from those of all-electron PySCF, whose whole core relaxes, by 0.29 eV for S (6%; 6 molecules; 0.05 eV in the final-state part alone), 0.05 eV for C (1%; 10 molecules; 0.03 eV in the final-state part alone), 0.05 eV for Zr (2%; 4 molecules; 0.05 eV in the final-state part alone) and 0.03 eV for O (2%; 8 molecules; 0.05 eV in the final-state part alone). In tests on a few insulators and semiconductors, a line moved by 0.03 eV on average and 0.16 at most with the holes twice as far apart, at the same coverage (21 holes, in PBEsol); by 0.03 eV on average and 0.10 at most with a thicker slab (9 holes, in PBEsol); by 0.01 eV on average and 0.08 at most with a finer k-mesh (15 holes, in PBEsol); by 0.03 eV on average and 0.13 at most with a cutoff of 600 eV and exact projectors (9 holes, in r²SCAN). Between our thin slabs of one compound, the distance of the substrate's own lines from each other varies by up to about 0.4 eV (0.7 in SrTiO₃). No shift of a surface species from a free molecule was checked against measurements, and such a one also has the error of the face's vacuum level. The lines are for this coverage, and include the field of the species in the other cells. In three PBEsol tests outside metals, a quarter of the coverage moved a line by 0.14 to 0.37 eV, or 14 to 27% of the species' change to the vacuum level. A line also depends on its structure: bonds 0.02 Å shorter moved one molecule's Hf 4f by 0.22 eV.", "substrate": {"about": "Its own lines are of a hole on one atom near the clean slab's middle, which is only 4 Å under its outermost atoms, moved by their initial-state shifts to the mean of that element's atoms there.", "binding_energy_eV": {"Zr 3d5/2": {"r²SCAN": 186.73, "HSE06": 186.76, "PBEsol": 186.43}, "O 1s": {"r²SCAN": 535.15, "HSE06": 535.18, "PBEsol": 535.34}}, "standard_deviation_of_those_atoms'_levels_in_r²SCAN_eV": {"Zr": 0.09, "O": 0.29}, "electronic_permittivity_in_the_slab's_middle_in_r²SCAN": 4.9, "change_of_the_vacuum_level_from_the_clean_face's_in_r²SCAN_eV": -0.34}, "lines": [{"line": "S 2p3/2", "atom": "S1", "which_is": "S in C4H9S, bonded to C, and to Zr of the surface", "atoms_like_it_with_itself": 1, "bond_lengths_ang": {"C": [1.83], "surface Zr": [2.61]}, "hydrogen_bonds": ["accepted from O, 2.44 Å from the H"], "height_over_the_clean_face's_outermost_heavy_atom_ang": 1.0, "binding_energy_eV": {"r²SCAN": 166.36, "HSE06": 166.4, "PBEsol": 166.52}, "shifts": [{"from": "free BuSH's S bonded to H and C", "eV": {"r²SCAN": -2.68, "HSE06": -2.67, "PBEsol": -2.56}, "initial-state_part_in_r²SCAN_eV": -0.45, "final-state_part_in_r²SCAN_eV": -2.23}], "in_r²SCAN": {"bader_charge_without_and_with_the_hole_e": [-0.64, -0.37], "species'_gain_of_bader_electrons_with_the_hole": 0.31, "correction_for_the_hole's_images_already_included_eV": 2.48}}, {"line": "C 1s", "atom": "C2", "which_is": "C in C4H9S, bonded to 2 H, C and S", "atoms_like_it_with_itself": 1, "bond_lengths_ang": {"H": [1.09, 1.09], "C": [1.52], "S": [1.83]}, "height_over_the_clean_face's_outermost_heavy_atom_ang": 2.3, "binding_energy_eV": {"r²SCAN": 289.94, "HSE06": 289.97, "PBEsol": 289.97}, "shifts": [{"from": "free BuSH's C bonded to 2 H, C and S", "eV": {"r²SCAN": -1.34, "HSE06": -1.33, "PBEsol": -1.36}, "initial-state_part_in_r²SCAN_eV": 0.11, "final-state_part_in_r²SCAN_eV": -1.45}], "in_r²SCAN": {"bader_charge_without_and_with_the_hole_e": [-0.04, -1.07], "species'_gain_of_bader_electrons_with_the_hole": 0.22, "correction_for_the_hole's_images_already_included_eV": 2.64}}, {"line": "C 1s", "atom": "C3", "which_is": "C in C4H9S, bonded to 2 H and 2 C", "atoms_like_it_with_itself": 1, "bond_lengths_ang": {"H": [1.09, 1.1], "C": [1.52, 1.52]}, "height_over_the_clean_face's_outermost_heavy_atom_ang": 2.7, "binding_energy_eV": {"r²SCAN": 289.71, "HSE06": 289.74, "PBEsol": 289.74}, "shifts": [{"from": "free BuSH's C bonded to 2 H and 2 C (the one at 290.70 eV in r²SCAN, 1.52 and 1.53 Å from its heavy neighbours)", "eV": {"r²SCAN": -0.99, "HSE06": -0.98, "PBEsol": -1.02}, "initial-state_part_in_r²SCAN_eV": 0.11, "final-state_part_in_r²SCAN_eV": -1.1}], "in_r²SCAN": {"bader_charge_without_and_with_the_hole_e": [0.08, -1.07], "species'_gain_of_bader_electrons_with_the_hole": 0.13, "correction_for_the_hole's_images_already_included_eV": 2.77}}, {"line": "C 1s", "atom": "C4", "which_is": "C in C4H9S, bonded to 2 H and 2 C", "atoms_like_it_with_itself": 1, "bond_lengths_ang": {"H": [1.1, 1.1], "C": [1.52, 1.52]}, "height_over_the_clean_face's_outermost_heavy_atom_ang": 2.5, "binding_energy_eV": {"r²SCAN": 289.83, "HSE06": 289.87, "PBEsol": 289.86}, "shifts": [{"from": "free BuSH's C bonded to 2 H and 2 C (the one at 290.65 eV in r²SCAN, 1.52 and 1.53 Å from its heavy neighbours)", "eV": {"r²SCAN": -0.81, "HSE06": -0.79, "PBEsol": -0.84}, "initial-state_part_in_r²SCAN_eV": 0.5, "final-state_part_in_r²SCAN_eV": -1.31}], "in_r²SCAN": {"bader_charge_without_and_with_the_hole_e": [0.07, -1.03], "species'_gain_of_bader_electrons_with_the_hole": 0.17, "correction_for_the_hole's_images_already_included_eV": 2.69}}, {"line": "C 1s", "atom": "C5", "which_is": "C in C4H9S, bonded to 3 H and C", "atoms_like_it_with_itself": 1, "bond_lengths_ang": {"H": [1.09, 1.09, 1.1], "C": [1.52]}, "height_over_the_clean_face's_outermost_heavy_atom_ang": 2.7, "binding_energy_eV": {"r²SCAN": 289.88, "HSE06": 289.9, "PBEsol": 289.86}, "shifts": [{"from": "free BuSH's C bonded to 3 H and C", "eV": {"r²SCAN": -0.76, "HSE06": -0.75, "PBEsol": -0.81}, "initial-state_part_in_r²SCAN_eV": 0.32, "final-state_part_in_r²SCAN_eV": -1.08}], "in_r²SCAN": {"bader_charge_without_and_with_the_hole_e": [0.04, -1.09], "species'_gain_of_bader_electrons_with_the_hole": 0.1, "correction_for_the_hole's_images_already_included_eV": 2.78}}, {"line": "Zr 3d5/2", "atom": "Zr6", "which_is": "surface Zr bonded to 6 O, and to S of the species", "atoms_like_it_with_itself": 1, "bond_lengths_ang": {"O": [2.07, 2.13, 2.15, 2.17, 2.25, 2.27], "species S": [2.61]}, "height_over_the_clean_face's_outermost_heavy_atom_ang": -1.3, "binding_energy_eV": {"r²SCAN": 186.49, "HSE06": 186.51, "PBEsol": 186.19}, "shifts": [{"from": "the substrate's own line", "eV": {"r²SCAN": -0.24, "HSE06": -0.25, "PBEsol": -0.24}, "initial-state_part_in_r²SCAN_eV": -0.14, "final-state_part_in_r²SCAN_eV": -0.1}], "in_r²SCAN": {"bader_charge_without_and_with_the_hole_e": [2.58, 2.57], "correction_for_the_hole's_images_already_included_eV": 2.27}}, {"line": "O 1s", "atom": "O7", "which_is": "surface O bonded to H and 2 Zr", "atoms_like_it_with_itself": 1, "bond_lengths_ang": {"H": [0.97], "Zr": [2.16, 2.19]}, "hydrogen_bonds": ["donated to S, 2.44 Å from the H"], "height_over_the_clean_face's_outermost_heavy_atom_ang": 0.1, "binding_energy_eV": {"r²SCAN": 536.43, "HSE06": 536.45, "PBEsol": 536.47}, "shifts": [{"from": "the substrate's own line", "eV": {"r²SCAN": 1.28, "HSE06": 1.27, "PBEsol": 1.13}, "initial-state_part_in_r²SCAN_eV": 0.33, "final-state_part_in_r²SCAN_eV": 0.95}], "in_r²SCAN": {"bader_charge_without_and_with_the_hole_e": [-1.33, -0.83], "correction_for_the_hole's_images_already_included_eV": 2.32}}], "agreement_of_the_functionals": {"shifts_whose_sign_they_agree_on": 7, "shifts_whose_sign_they_disagree_on": 0, "their_mean_span": "0.07 eV, or 6% of the shifts' mean size"}, "clean_face's_top_atoms'_binding_energies_in_r²SCAN_eV": ["O bonded to 2 Zr, 0.0 Å deep: 534.21", "Zr bonded to 6 O, 1.4 Å deep: 186.75", "O bonded to 3 Zr, 0.4 Å deep: 534.88", "Zr bonded to 7 O, 1.4 Å deep: 186.50", "O bonded to 4 Zr, 2.1 Å deep: 535.05", "O bonded to 3 Zr, 0.9 Å deep: 534.73", "O bonded to 3 Zr, 2.5 Å deep: 534.99"], "structure": {"about": "In Å, with z along the outward normal. The atoms with lines are numbered, and the rest of the species and the slab's nearest atoms follow.", "cell_ang": [[11.97, 0.0, 0.0], [-4.981, 11.115, 0.0], [0.0, 0.0, 23.0]], "atoms": ["S1 0.00 0.00 0.00", "C2 1.16 -0.50 1.33", "C3 2.02 1.89 1.73", "C4 2.36 0.43 1.50", "C5 3.27 2.77 1.73", "Zr6 0.13 -1.30 -2.26", "O7 -0.91 2.92 -0.86", "H 3.96 2.50 2.53", "H 3.82 2.65 0.79", "H 3.02 3.83 1.84", "H 1.34 2.23 0.95", "H 1.49 1.99 2.69", "H 3.04 0.34 0.64", "H 2.96 0.05 2.33", "H 0.57 -0.53 2.25", "H 1.50 -1.51 1.11", "H -0.99 2.22 -0.20", "O -1.85 -1.85 -2.02", "O 1.36 0.23 -3.10", "O 0.53 -3.32 -2.88", "Zr -2.52 3.89 -1.93", "O 2.12 -1.81 -1.56", "Zr 0.28 2.06 -2.48", "O -1.12 0.55 -2.47", "O -0.28 -1.42 -4.49", "Zr 3.22 0.14 -1.83", "O 2.11 2.09 -1.48", "O 4.77 -0.74 -0.96", "O -1.46 3.18 -3.44", "O -1.13 5.50 -1.82", "O 4.54 1.85 -1.84", "O -3.64 2.02 -1.49", "Zr 3.28 3.63 -2.13", "O 1.20 4.04 -2.91", "Zr -3.07 -0.10 -2.17", "Zr 0.85 -3.26 -4.98", "Zr 1.02 0.17 -5.25", "Zr 2.60 -3.80 -2.12", "O 2.17 -1.69 -5.16"]}, "run_times": ["the ground state of a slab in VASP, in PBEsol and then r²SCAN and then HSE06, with its answer to a field (123 atoms): 2,788 s on 16 vCPUs (AMD EPYC).", "a core hole of a slab in VASP, in PBEsol and then r²SCAN and then HSE06, 7 runs (123 atoms): 1,834 to 2,484 s each on 16 vCPUs (AMD EPYC, Intel Xeon)."]}